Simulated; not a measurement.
{"formula": "Ca5MgTe6", "space_group": "C2/m", "property": "lattice thermal conductivity", "of": {"temperature_K": 600}, "method": {"name": "the phonons' Boltzmann equation with three-phonon, four-phonon and isotope scattering, and wave-like tunnelling between branches, on forces from r²SCAN+rVV10", "program": "The DFT code, phono3py 4.13 and FourPhonon 1.3, with our own scripts for the force constants", "known_error": "In our tests near 300 K, some in PBEsol, crystals that were too anharmonic for this method or had imaginary modes came out at 0.3 to 4 times the measured value."}, "notes": ["Ca and Mg are ordered here on sites with like surroundings, over which a real sample may mix them at random. The conductivity is the ordered model's. Scattering by disorder is left out, so the disordered alloy's may be several times lower, above all where it mixes unlike masses.", "An element's sites are numbered in the order in which the structure lists them.", "Wavevectors q are in the reciprocal axes of the conventional cell. After ≡ comes the shortest equivalent one.", "The values leave out spin–orbit coupling.", "The remaining notes are on the crystal's structure and ground state.", "The gap in r²SCAN+rVV10 is typically 20 to 30% too narrow, by our tests.", "With spin–orbit coupling a gap in r²SCAN+rVV10 is usually too narrow, so it needn't be nearer the real one than the gap without."], "caution": "Some of these results are doubtful; see the notes after them.", "values": {"conductivity_W_per_m_K": null}, "structure": {"cell": {"a": 7.693, "b": 13.328, "c": 7.691, "beta": 109.49}, "sites": [["Ca", "2a", 0, 0, 0], ["Ca", "4g", 0, 0.3307, 0], ["Ca", "4h", 0, 0.166, 0.5], ["Mg", "2d", 0, 0.5, 0.5], ["Te", "4i", 0.2592, 0, 0.7438], ["Te", "8j", 0.2425, 0.3384, 0.7435]], "relaxed_in": "r²SCAN+rVV10", "starting_structure": "a calculated one from the Alexandria database"}, "ground_state": {"method": "r²SCAN+rVV10", "program": "dft", "energy_above_hull_meV_per_atom": 21, "magnetic_order": "none"}, "notes_on_the_results": {"notes": ["The conductivity isn't settled, since at 600 K the calculated widths of its phonons are on average 9.7% of their frequencies, and we trust this perturbation theory only up to 8%. Without four-phonon scattering, whose calculated rates are unsure once they are so high, the mean width would be 3.9%. The fitted force constants give no imaginary phonon.", "The solution itself came to 2.29 W/(m K), as a mean over directions. That and the figures below may be far off, and count as no values. In our tests, crystals that were too anharmonic mostly came out at 0.4 to 0.9 times their measured conductivities, but CuI at 4 times. The force constants were fitted to the forces in 118 randomly displaced supercells, with Born charges found by perturbation theory with r²SCAN.", "By direction, the solution came to 2.36 W/(m K) along a, 2.29 along b and 2.34 along c, and its principal values are 2.14, 2.29 and 2.45. The lowest lies 33° from the normal to a and b.", "The heat capacity is 1.33 MJ/(m³ K). In displacements as large as classical thermal motion's, the cubic forces are 29% of the harmonic ones. The strongest bonds set that figure, which says little of a loosely held atom. Over all the modes, most of which carry little heat, the phonons' widths are on average 9.7% of their frequencies, and would be 3.9% without four-phonon scattering. Four-phonon collisions make 21% of the scattering of those that carry the heat.", "Half of the heat is carried by phonons below 37 cm⁻¹, and nine tenths below 90, in a spectrum that reaches 235 and whose widest gap runs from 119 to 132. Half is carried by free paths of over 29 nm, in modes that hold 0.86% of the heat capacity. Half is carried by phonons that are faster than 2.1 km/s, and half by those that live longer than 13 ps. These medians follow whichever modes still carry the heat, so more scattering can raise them.", "By frequency, in steps of 20 cm⁻¹ from zero, the shares of the heat are 21, 32, 21, 10, 10 and 3%, with 3% above 120. By branch, counted from the lowest at each wavevector, the first 6 carry 43, 15, 16, 2, 2 and 2%, and the other 30 together 20%.", "These are the 8 modes with the largest shares of the heat on this mesh of 810 wavevectors, each with its number of equivalent wavevectors, its frequency, speed and lifetime, and their joint share: branch 1 at q = (0, 1/5, 0), ×2, 11 cm⁻¹, 2.2 km/s, 480 ps, 6.1%; branch 1 at q = (1/9, 0, −1/9), ×2, 13 cm⁻¹, 2.1 km/s, 290 ps, 3.4%; branch 2 at q = (1/9, 0, −1/9), ×2, 13 cm⁻¹, 2.1 km/s, 260 ps, 3.1%; branch 3 at q = (0, 0, 1/9), ×2, 21 cm⁻¹, 4.0 km/s, 77 ps, 3.1%; branch 3 at q = (1/9, 0, 0), ×2, 20 cm⁻¹, 4.0 km/s, 78 ps, 3.1%; branch 1 at q = (1/9, 1/5, 0), ×4, 16 cm⁻¹, 2.2 km/s, 120 ps, 2.6%; branch 1 at q = (0, 1/5, 1/9), ×4, 15 cm⁻¹, 2.1 km/s, 120 ps, 2.5%; branch 1 at q = (1/9, 1/5, 1/9), ×4, 21 cm⁻¹, 2.0 km/s, 130 ps, 2.0%. The modes nearest Γ also stand for the longer waves that the mesh misses, so their shares, and those of the lowest frequencies, depend on the mesh. The four-phonon rates are sampled at random, so the lifetime and share of a mode that is scattered mostly that way can be far off.", "It would be 26% higher without four-phonon scattering, 1% higher with one isotope of each element, and the same by relaxation times, which treat every collision as resisting the flow. Tunnelling between modes gives 14% of it, or 0.33 W/(m K), which is left out of the shares of the heat above. Our own correction for the longest sound waves, which phono3py's mesh samples poorly, gives 11% of the conductivity. In grains of 100 nm, whose walls scatter every phonon, it is 1.56 W/(m K), or 68% as much. That includes 0.33 W/(m K) of tunnelling, which was calculated again with the walls' scattering added to the modes' widths. Of the heat in those grains, tunnelling aside, half is carried below 51 cm⁻¹ and nine tenths below 98, and the lowest three branches carry 60%. With tunnelling, the conductivity within such a grain is 1.63 W/(m K) along a, 1.47 along b and 1.61 along c. Tunnelling isn't calculated again for the mean values without four-phonon scattering and with one isotope of each element, but is held at 0.33 W/(m K).", "By the fitted force constants, the lowest optical mode at Γ is 70 cm⁻¹, with 95% of its kinetic energy on Te (95% on Te2); and the lowest mode of the waves that double the cell, at the zone-boundary point q = (1, 0, 0) ≡ (0, 1, 0), is 50 cm⁻¹, with 77% of its kinetic energy on Te (77% on Te2) and 23% on Ca (12% on Ca3 and 11% on Ca2). A mode can be low because its atoms are heavy, so these shares needn't show which atom is held most loosely.", "At 600 K its phonons are strongly damped. Heat then also shifts their frequencies, which is left out, and can change the value by a third or more. This cell is nearly made up of copies of a smaller one, whose branches it folds together, so tunnelling's share isn't settled. In our test, on structures that a learned potential relaxed and with its forces, practically pure MgO, Si and AlN in cells of 16 to 64 atoms got 11 to 25% less conductivity than in their own cells, and up to 22% of it counted as tunnelling, against under 1%.", "A separate calculation of its harmonic spectrum, by frozen waves, found no imaginary mode at its own wavevectors."]}, "run_times": {"this_property": ["Drawing of randomly displaced supercells: 1 s on 4 vCPUs (AMD EPYC).", "r²SCAN+rVV10 single point, 122 runs: from 8 s (36 atoms, 6 k-points) to 40 s (60 atoms, 12 k-points) on 16 vCPUs (AMD EPYC), summing to 38 min.", "r²SCAN DFPT permittivity and Born charges with their ground state (12 atoms, 36 k-points, further k-points of its own for the field's response): 39 s on 16 vCPUs (AMD EPYC).", "phono3py and FourPhonon, phonon Boltzmann transport with three-phonon scattering and randomly sampled four-phonon processes, after a fit of force constants to given forces (12 atoms, 810 three-phonon q-points): 6.7 min on 16 vCPUs (AMD EPYC).", "Together these used 12 vCPU-hours."]}}